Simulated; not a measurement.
{"formula": "Rh2MnGe", "space_group": "Fm-3m", "property": "pair of antisites", "of": {"defect": "Ge and Mn on each other's sites", "charge": 0}, "method": {"name": "r²SCAN supercell, relaxed in a fixed cell", "program": "dft", "known_error": "It wasn't checked against measurement; in our tests larger cells changed it by up to 0.52 eV, and may change it by more where the two atoms aren't neighbours or leave their sites."}, "notes": ["Those differ slightly, which adds to the error of any difference between the runs, and can by itself fail a check.", "Two nearby atoms of unlike elements, from among Ge, Mn and Rh, were exchanged in a ferromagnetic supercell of 64 atoms that repeats every 10.5 Å, and all atoms were relaxed in the fixed cell.", "The remaining notes are on the crystal's structure and ground state.", "r²SCAN can give a metal moments that are too large, or that the real one lacks, and can choose the wrong order."], "structure": {"cell": {"a": 6.036}, "sites": [["Rh", "8c", 0.25, 0.25, 0.25], ["Mn", "4a", 0, 0, 0], ["Ge", "4b", 0.5, 0.5, 0.5]], "relaxed_in": "r²SCAN", "starting_structure": "a calculated one from the Materials Project"}, "values": {"energy_to_exchange_two_nearby_atoms_eV": 0.98}, "ground_state": {"method": "r²SCAN", "program": "dft", "energy_above_hull_meV_per_atom": 0, "magnetic_order": "ferromagnetic"}, "notes_on_the_results": {"notes": ["The cheapest pair is Ge–Mn (3.02 Å), whose exchange takes 0.98 eV.", "The mean distance to the atoms that were nearest to each site goes from 2.61 to 2.65 Å with Mn on Ge's site (8 Rh) and from 2.61 to 2.55 Å with Ge on Mn's site (8 Rh).", "The exchanged atoms' moments: Mn +4.0 μB, against +3.9 on its own site. Each is counted in a sphere whose size follows the atom's shortest bond, so part of a change can come from that.", "A learned potential (PET-OMat) gave DFT its first guesses, and found no other low minimum by pushing the atoms around this pair, leaving aside any in which it goes back. Also relaxed: Mn–Rh (2.61 Å), 1.35 eV higher. That comparison is only on the relaxation's coarser k-points. A further pair was relaxed only with that potential, which puts Ge–Rh (2.61 Å) higher, though it can misrank them."]}, "run_times": {"this_property": ["The learned potential PET-OMat, relaxations of a supercell with an antisite pair (64 atoms, 3 defect positions): 25 s on 16 vCPUs (AMD EPYC).", "r²SCAN relaxation in a fixed cell, 2 runs (64 atoms, 3×3×3 k-mesh, spin-polarised, 4 steps): 80 s to 1.7 min each on 16 vCPUs (AMD EPYC).", "r²SCAN relaxation in a fixed cell, 2 runs (64 atoms, 3×3×3 k-mesh, spin-polarised): 7 s (6 steps) and 10 s (7 steps) on one H100 GPU.", "r²SCAN single point, 5 runs (spin-polarised): from 4 s (4 atoms, 432 k-points) to 4.8 min (64 atoms, 3×3×3 k-mesh) on 4 vCPUs, summing to 14 min.", "r²SCAN single point (64 atoms, 6×6×6 k-mesh, spin-polarised): 9.2 min on 16 vCPUs (Intel Xeon Platinum 8124M).", "r²SCAN single point (64 atoms, 3×3×3 k-mesh, spin-polarised): 14 s on one H100 GPU.", "Together these used 4.3 vCPU-hours and 31 s of an H100.", "Its runs, timed or not, include those on the perfect crystal."]}}